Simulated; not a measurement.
{"formula": "InCrSbO6", "space_group": "P4_2nm", "property": "electric field gradients and quadrupole couplings", "method": {"name": "r²SCAN+U (U = 1 eV on Cr)", "program": "dft", "known_error": "In our tests on 74 crystals, none a known magnet or with a U, 83 quadrupole couplings lay typically 10% from the measured ones, but small ones can be far off, and in four salts with nearly degenerate d orbitals Fe's Mössbauer splittings were mostly 1.6 to 3 times too large."}, "notes": ["The gradients are for atoms at rest. Vzz is the tensor's principal value of largest size. A coupling is the size of eQVzz/h, for the isotope's tabulated quadrupole moment Q (Stone, IAEA, INDC(NDS)-0833, 2021). A site's number counts its element's sites in the structure's order.", "Spin–orbit coupling is left out, which can move the gradients at and beside In and Sb. In our tests it moved some heavy elements' by next to nothing, and Bi's in Bi₂Se₃ by over half.", "The gradients are those of the magnetic state, whose order, uneven filling of the orbitals or slight distortion can give a site a gradient or an asymmetry that the structure's symmetry forbids. Where it makes a site's atoms differ, the largest is given. An NQR line leaves out the hyperfine field of that order, which would split it.", "The remaining notes are on the crystal's structure and ground state.", "r²SCAN+U can choose the wrong magnetic order, or give one to a crystal that really has none."], "caution": "Some of these results are doubtful; see the notes after them.", "values": {"sites": {"In": {"Vzz_1e21_V_per_m2": 6.78, "asymmetry": 0.49, "isotope": "115In", "quadrupole_coupling_size_MHz": 127, "highest_NQR_line_MHz": 20.7}, "Cr": {"Vzz_1e21_V_per_m2": -9.28, "asymmetry": 0.31, "isotope": "53Cr", "quadrupole_coupling_size_MHz": 33.7, "highest_NQR_line_MHz": 17.1}, "Sb": {"Vzz_1e21_V_per_m2": 4.91, "asymmetry": 0.2, "Vzz_axis": "at right angles to c", "isotope": "121Sb", "quadrupole_coupling_size_MHz": 64.4, "highest_NQR_line_MHz": 19.2}, "O1": {"Vzz_1e21_V_per_m2": -8.78, "asymmetry": 0.65, "isotope": "17O", "quadrupole_coupling_size_MHz": 5.44, "highest_NQR_line_MHz": 1.53}, "O2": {"Vzz_1e21_V_per_m2": -9.36, "asymmetry": 0.97, "isotope": "17O", "quadrupole_coupling_size_MHz": 5.79, "highest_NQR_line_MHz": 1.54}, "O3": {"Vzz_1e21_V_per_m2": 7.88, "asymmetry": 0.84, "isotope": "17O", "quadrupole_coupling_size_MHz": 4.88, "highest_NQR_line_MHz": 1.32}}}, "structure": {"cell": {"a": 4.653, "c": 9.362}, "sites": [["In", "2a", 0, 0, 0], ["Cr", "2a", 0, 0, 0.3316], ["Sb", "2a", 0, 0, 0.6652], ["O", "4c", 0.1813, 0.1813, 0.4949], ["O", "4c", 0.2006, 0.2006, 0.179], ["O", "4c", 0.2103, 0.2103, 0.8221]], "relaxed_in": "r²SCAN+U (U = 1 eV on Cr)", "starting_structure": "a calculated one from the Alexandria database"}, "ground_state": {"method": "r²SCAN+U", "program": "dft", "energy_above_hull_meV_per_atom": 69, "magnetic_order": "ferromagnetic"}, "notes_on_the_results": {"notes": ["By Löwdin's projections, Sb's p orbital along the axis of Vzz holds 0.57 electrons, and the two across it 0.58 each on average. These counts move charge from anions to cations, so they compare only between sites with like neighbours, and to about 0.03 electron. In our tests an imbalance of under 0.2 electron followed the gradient poorly.", "Where the asymmetry is near 1, Vzz's sign and axis say little.", "The remaining notes are on the crystal's structure and ground state.", "The electrons with a U may settle in several states, and this is the lowest that a search found in this cell.", "In our tests on oxides of tetravalent or pentavalent Cr, so narrow a gap in r²SCAN with a U was typically a quarter of HSE06's. So it may be several times too narrow, though the only one that we could set against measurement was too wide."]}, "run_times": {"this_property": ["r²SCAN+U single point with electric field gradients (18 atoms, 200 k-points, spin-polarised): 92 s on 4 vCPUs (AMD EPYC).", "r²SCAN+U single point (18 atoms, 200 k-points, spin-polarised): 75 s on 4 vCPUs (AMD EPYC).", "Together these used 11 vCPU-minutes."]}}